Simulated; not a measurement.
{"subject": "Segregation of Ni to the coincidence interface of Mo(110) with O-terminated α-quartz SiO2(0001)", "series": ["Guests at the coincidence interface of Mo(110) with O-terminated α-quartz SiO2(0001), in which the guest changes", "Ni at the interfaces of Mo (bcc), in which the other material or the faces that meet changes"], "method": "Plane-wave PAW r²SCAN, at a cutoff of 540 eV, with no spin–orbit coupling, zero-point energy or entropy. The periodic cell has 203 sites and one guest for every 1.19 nm² of the interface, 9.5 Å from its images. Its size is fixed, and its second interface, whose atoms are held, is 12.6 Å away across the Mo. The learned potential PET-MAD proposed forms at the interface from 48 starts. r²SCAN relaxed 8 of those forms, mostly the likeliest to be lowest. The perfect crystal, in a cell of 128 sites, was searched likewise. The starts had the guest both on sites and in holes, and an atom that it replaces goes to the perfect crystal. A guest beside a vacancy wasn't tried, and a large one may lie lower there. Nor was it tried on the sites of the SiO2 or inside that, where it may lie lower. Relaxations ran to 0.015 eV/Å, looser than the program's default, on 3 k-points with a Gaussian smearing of 0.25 eV. Each energy is a single point on 20 k-points, at a smearing of 0.15 eV, with a search for lower electronic states, extrapolated to no smearing. In those the program solves a few k-points and interpolates to the rest, which isn't its default, and the search's trials take a coarser mesh. The other cells' meshes are about as dense. The other methods are such single points on r²SCAN's lowest structures, scaled to their own volume of Mo: PBEsol (510 eV, lengths × 0.9932) and RPBE (510 eV, lengths × 1.008). Neighbours are an element's atoms up to 1.25 times as far as its nearest. A segregation energy is a form's energy less that of the guest's lowest form in the perfect crystal, so a negative one means that the interface binds it. Whether the guest would dissolve or precipitate isn't tested.", "known_errors": "In our tests on 6 cases at interfaces, twice the area moved the lowest segregation energy by 0.04 eV on average (8% of the mean size, and at most 0.11 eV), and the change in the work of separation by 0.07 eV on average (8% of the mean size, and at most 0.18 eV). Harder searches on other potentials found a form over 0.05 eV lower, in the bulk or at the interface, in none of 20 random cases, and on the faces in 4 of 20. None of those tests had a compound wire or SiO2. ", "lab_check": "Too few measurements could be compared to pass or fail our segregation energies at interfaces. Against the only one, a loosely measured enthalpy at Al's interface with Al₂O₃, r²SCAN bound the guest too weakly, by 57% of the measured size.", "clean_interface": {"method": "r²SCAN", "surface_cells_of_wire_and_partner": [17, 6], "angle_between_their_shortest_lattice_vectors_deg": 4.7, "wire_strain_percent": 0, "partner_principal_strains_percent": [-0.9, -4.3], "wire_thickness_A": 12.6, "partner_thickness_A": 11.2, "wire_atoms_in_a_full_layer": 17, "wire_atoms_added_at_the_interface": -1, "wires_outer_layers": [{"atoms": 16, "spacing_from_the_partners_first_layer_A": 1.59}], "pairs_across_the_interface": {"Mo-O": {"shortest_A": 2.06, "within_2.64_A": {"pairs_per_nm2": 23.5, "mean_A": 2.2}}, "Mo-Si": {"shortest_A": 2.78, "within_3.18_A": {"pairs_per_nm2": 8.4, "mean_A": 3.01}}}, "parted_face": "The faces keep the interface's own arrangement or number of atoms, so they aren't both perfect.", "work_of_adhesion_against_a_perfect_face_J_m2": 6.02, "work_of_parting_one_layer_within_the_wire_J_m2": 5.9, "bonds_that_the_partners_bare_face_formed_A": {"O-O": [1.44, 1.45, 1.61, 1.62]}, "partner": "Every layer of it has distorted, by 0.21 to 0.85 Å.", "found_by": "learned potentials' searches over translations and the number of the wire's atoms, with the lowest forms relaxed in r²SCAN. The orientation and termination were chosen, and the interface was kept sharp."}, "in_the_perfect_crystal": [{"form": "in place of Mo", "r²SCAN": {"site_without_the_guest": {"neighbours": "14 Mo at a mean 2.91 Å", "Voronoi_volume_A3": 15.6}, "guest_to_neighbours_A": {"Mo": [2.73, 2.73, 2.73, 2.73, 2.73, 2.74, 2.74, 2.74, 3.09, 3.09, 3.1, 3.1, 3.1, 3.1]}, "guest_Voronoi_volume_A3": 15.5, "largest_move_of_the_host_A": 0.06, "guest_Bader_charge_e": -0.45, "guest_Hirshfeld_moment_muB": 0.0}, "PBEsol": {"guest_Hirshfeld_moment_muB": 0.0}, "RPBE": {"guest_Hirshfeld_moment_muB": 0.0}}], "at_the_interface": [{"form": "interstitial, 1.1 Å from the plane", "such_places_per_nm2": 0.84, "r²SCAN": {"nearest_site_of_the_clean_cell_A": 2.32, "guest_to_neighbours_A": {"Mo": [2.42, 2.43, 2.76, 2.79, 2.86, 2.88, 2.88, 2.9, 2.97, 2.97], "O": [3.3, 3.32, 3.33, 3.36, 3.37, 3.38, 3.6]}, "guest_Voronoi_volume_A3": 16.4, "largest_move_of_the_host_A": 0.11, "guest_Bader_charge_e": -0.41, "guest_Hirshfeld_moment_muB": 0.0, "segregation_energy_eV": -1.41}, "PBEsol": {"guest_Hirshfeld_moment_muB": 0.0}, "RPBE": {"guest_Hirshfeld_moment_muB": 0.0}}, {"form": "in place of Mo, 0.9 Å from the plane", "such_places_per_nm2": 0.84, "r²SCAN": {"site_without_the_guest": {"neighbours": "1 O at a mean 2.12 Å and 10 Mo at a mean 2.86 Å", "Voronoi_volume_A3": 15.0}, "guest_to_neighbours_A": {"O": [2.05], "Mo": [2.53, 2.53, 2.67, 2.72, 2.75, 2.79, 3.03, 3.03, 3.07, 3.09]}, "guest_Voronoi_volume_A3": 14.4, "largest_move_of_the_host_A": 0.25, "guest_Bader_charge_e": -0.23, "guest_Hirshfeld_moment_muB": 0.34, "segregation_energy_eV": -1.15}}, {"form": "in place of Mo, 0.9 Å from the plane", "such_places_per_nm2": 0.84, "r²SCAN": {"site_without_the_guest": {"neighbours": "1 O at a mean 2.13 Å and 10 Mo at a mean 2.84 Å", "Voronoi_volume_A3": 14.9}, "guest_to_neighbours_A": {"O": [2.07], "Mo": [2.53, 2.54, 2.68, 2.72, 2.75, 2.78, 3.0, 3.02, 3.02, 3.06]}, "guest_Voronoi_volume_A3": 14.4, "largest_move_of_the_host_A": 0.17, "guest_Bader_charge_e": -0.25, "guest_Hirshfeld_moment_muB": 0.34, "segregation_energy_eV": -1.12}}, {"form": "in place of Mo, 0.9 Å from the plane", "such_places_per_nm2": 0.84, "r²SCAN": {"site_without_the_guest": {"neighbours": "2 O at a mean 2.13 Å, 8 Mo at a mean 2.81 Å and 1 Si at a mean 2.78 Å", "Voronoi_volume_A3": 14.8}, "guest_to_neighbours_A": {"O": [1.96], "Mo": [2.45, 2.49, 2.55, 2.66, 2.69, 2.72, 2.95, 2.98]}, "guest_Voronoi_volume_A3": 13.8, "largest_move_of_the_host_A": 0.45, "guest_Bader_charge_e": -0.27, "guest_Hirshfeld_moment_muB": 0.0, "segregation_energy_eV": -0.96}}, {"form": "in place of Mo, 0.7 Å from the plane (the tightest site)", "such_places_per_nm2": 0.84, "r²SCAN": {"site_without_the_guest": {"neighbours": "3 O at a mean 2.34 Å, 7 Mo at a mean 2.78 Å and 1 Si at a mean 2.90 Å", "Voronoi_volume_A3": 14.2}, "guest_off_that_site_A": 0.5, "guest_to_neighbours_A": {"O": [2.11], "Mo": [2.47, 2.48, 2.64, 2.73, 2.78, 2.8, 2.82, 2.93, 3.06]}, "guest_Voronoi_volume_A3": 14.2, "largest_move_of_the_host_A": 0.72, "guest_Bader_charge_e": -0.26, "guest_Hirshfeld_moment_muB": 0.0, "segregation_energy_eV": -0.79}}, {"form": "in place of Mo, 0.9 Å from the plane", "such_places_per_nm2": 0.84, "r²SCAN": {"site_without_the_guest": {"neighbours": "1 O at a mean 2.09 Å and 10 Mo at a mean 2.84 Å", "Voronoi_volume_A3": 15.6}, "guest_to_neighbours_A": {"O": [2.02], "Mo": [2.55, 2.55, 2.61, 2.73, 2.87, 2.92, 2.92, 2.93, 2.99, 3.06]}, "guest_Voronoi_volume_A3": 15.1, "largest_move_of_the_host_A": 0.13, "guest_Bader_charge_e": -0.21, "guest_Hirshfeld_moment_muB": 0.43, "segregation_energy_eV": -0.78}}, {"form": "in place of Mo, 2.9 Å from the plane (the roomiest site)", "such_places_per_nm2": 0.84, "r²SCAN": {"site_without_the_guest": {"neighbours": "13 Mo at a mean 2.93 Å", "Voronoi_volume_A3": 17.5}, "guest_to_neighbours_A": {"Mo": [2.65, 2.68, 2.71, 2.74, 2.74, 2.75, 2.79, 2.99, 3.07, 3.1, 3.12, 3.17]}, "guest_Voronoi_volume_A3": 17.1, "largest_move_of_the_host_A": 0.09, "guest_Bader_charge_e": -0.43, "guest_Hirshfeld_moment_muB": 0.0, "segregation_energy_eV": 0.06}}], "lowest_form": {"segregation_energy_eV": {"r²SCAN": -1.41, "PBEsol": -1.46, "RPBE": -1.18}, "agreement": "The methods agree on the sign. In r²SCAN, PBEsol and RPBE the interface binds the guest. They span 0.28 eV, or 19% of the largest."}, "cohesion": {"method": "The cell is parted between its two materials by 13 Å of vacuum, with a dipole correction, and relaxed. The change in the work of separation is the guest's energy on the faces less that in its lowest form at the interface (Rice and Wang's measure), so a positive one strengthens it and a negative one embrittles it. This is ideal brittle parting, with no plasticity, and it matters only as far as the guest gathers there. r²SCAN relaxed 1 of the potential's forms on the faces. The two materials stay joined at the cell's second interface.", "lab_check": "This sort missed its lab check, of the sign of a guest's effect on adhesion. With the guest in the lowest form that counted on either face, r²SCAN (in some cases r²SCAN+rVV10) had the right sign in 12 of 13 cases where it lowers a measured adhesion, and in 6 of 11 where it raises one (3 of 11 before we found values on oxides' faces unsound, and stopped counting them). With the guest kept on the wire's face those were 9 of 13 and 9 of 11. Most of the measurements are loose, and a bare face can be far more reactive than a real one.", "doubts": ["The bare oxygen-rich face is far more reactive than a real one, and the lowest way of pairing its oxygens wasn't searched for.", "Some of these results are doubtful; see the notes after them."], "with_the_guest_on_the_face_of_the_wire": {"form": "added, 0.2 Å beneath the outermost plane of the face of Mo", "r²SCAN": {"guest_to_neighbours_A": {"Mo": [2.53, 2.54, 2.77, 2.77, 2.77, 2.78, 2.9, 2.9, 3.1, 3.11]}, "largest_move_of_the_host_A": 0.09, "guest_Bader_charge_e": -0.54, "guest_Hirshfeld_moment_muB": 0.0, "change_in_work_function_eV": 0.06, "segregation_energy_eV": -2.32}, "PBEsol": {"guest_Hirshfeld_moment_muB": 0.0}, "RPBE": {"guest_Hirshfeld_moment_muB": 0.0}, "change_in_work_of_separation_eV_per_guest": {"r²SCAN": -0.91, "PBEsol": -0.85, "RPBE": -0.97}, "at_this_coverage": {"r²SCAN": {"J_m2": -0.12, "percent_of_the_clean_work": -2.0}}, "agreement": "The methods agree on the sign. In r²SCAN, PBEsol and RPBE it lowers the work of this parting, which may not be the easiest. They span 0.12 eV, or 12% of the largest."}, "with_the_guest_on_the_face_of_the_other_material": "No value is given. That parting may be the easier one.", "notes_on_the_results": {"doubts": ["In r²SCAN, PBEsol and RPBE, on the faces, the cell without the guest is magnetic, and the guest can change its moments.", "The clean Mo parts more easily within itself, so this isn't where the joint would break, and its own atoms may also gain by staying on the other face.", "So its faces are metastable, and the value of a guest that disturbs them is unsure by up to about 4.3 eV."]}}, "structure": {"about": "The lowest form at the interface, relaxed in r²SCAN, in Å, from the guest outwards. The interface is normal to z.", "cell": [[-5.457, 7.718, 0.0], [-11.824, -5.145, 0.0], [0.071, -0.825, 23.797]], "atoms": "Ni 0.00 0.00 0.00; Mo 0.92 1.32 -1.81; Mo -0.92 -1.33 -1.82; Mo 0.99 -2.56 0.29; Mo -0.98 2.59 0.32; Mo -1.82 1.26 -1.81; Mo 1.83 -1.27 -1.82; Mo 2.84 0.02 0.50; Mo -2.86 -0.04 0.48; Mo 1.62 2.43 0.51; Mo -1.61 -2.46 0.46; O 0.00 -2.52 2.12; O -2.27 1.61 1.81; O 2.29 -1.61 1.82; O 2.28 1.16 2.17; O 0.01 2.58 2.16; O -2.33 -1.22 2.12; O -0.56 0.39 3.54; Si -1.12 1.79 3.01; Si 1.29 -2.20 3.04; Mo 0.01 -0.01 -4.07; Mo 3.59 1.30 -1.83; Mo -3.59 -1.33 -1.85; Mo 0.00 3.84 -1.86; Mo 0.01 -3.86 -1.86; Mo -3.67 2.57 0.40; Mo 3.68 -2.58 0.41; O 0.96 -1.40 4.40; Mo -0.91 2.55 -4.07; Si -3.05 -2.41 2.97; Mo -2.73 -0.01 -4.06; Mo 2.74 -0.02 -4.06; Mo 0.92 -2.57 -4.07; Si 3.15 2.26 3.00; Si -0.05 -0.24 4.93; Mo -4.53 1.28 -1.80; Mo 4.54 -1.30 -1.78; Mo -2.72 3.85 -1.83; Mo 2.74 3.86 -1.81; Mo -2.74 -3.88 -1.82; Mo 0.91 5.00 0.20; Mo -0.91 -5.00 0.20; Mo 1.82 2.58 -4.07; Mo -1.81 -2.59 -4.07; O 3.49 3.34 1.81; O -3.45 -3.44 1.75; Mo 4.56 2.52 0.22; Mo -4.56 -2.56 0.21; O -1.73 2.46 4.34; Mo -5.34 -0.18 0.30; Mo 5.34 0.15 0.36; O 2.16 -3.44 3.58; O -2.01 -3.14 3.95; O 2.26 2.95 4.16; O 0.77 0.78 5.87; Mo -3.63 2.56 -4.05; O -1.28 -0.77 5.82; O -4.67 0.63 3.75; Mo 3.64 -2.58 -4.05; O 4.46 1.64 3.73; O -5.19 2.47 1.94; O 5.21 -2.45 1.96; O -4.31 -1.95 3.86; O 4.92 -0.91 4.07; Mo 3.65 5.29 0.51; Mo 0.92 1.26 -6.27; Mo -0.91 -1.30 -6.29; Mo -3.68 -5.34 0.51; Mo 0.91 5.14 -4.05; Mo 4.55 2.56 -4.07; Mo -0.91 -5.15 -4.06; Mo -4.55 -2.58 -4.07; O 3.33 0.35 5.73; Mo -1.81 1.28 -6.27; Si -2.76 3.55 4.91; Si -5.84 1.35 2.91; Mo 1.83 -1.30 -6.28; Si -4.77 -0.66 4.72; Si 4.66 0.48 4.85; Mo 6.38 1.25 -1.84; Mo -6.39 -1.28 -1.85; Mo -5.46 -0.01 -4.06; Mo 5.46 -0.01 -4.07; Si 1.93 4.34 4.90; Si 5.98 -1.46 2.98; O -6.57 0.24 1.96; Si -1.98 -4.49 4.83; O 1.72 5.50 3.78; O 6.58 -0.26 2.05; O 0.59 4.12 5.74; O -1.43 -5.72 3.95; Si 2.12 0.63 6.75; O -3.85 -0.36 5.99; Si -2.47 -0.28 6.80; Mo 3.63 1.29 -6.29; Mo -3.64 -1.29 -6.28; Mo 0.01 3.86 -6.29; Mo 0.01 -3.89 -6.27; O -1.07 -4.18 6.11; Mo 3.64 5.15 -4.06; Mo -3.64 -5.17 -4.06; O -4.03 2.90 5.67; Mo -7.29 1.29 -1.79; Mo 7.29 -1.31 -1.80; O 3.48 -3.23 5.97; O -2.28 1.23 7.34; Mo -4.55 1.27 -6.28; Mo -2.73 3.85 -6.29; Mo -2.73 -3.86 -6.28; Mo 2.71 3.86 -6.30; Mo 4.56 -1.30 -6.29; O 0.89 -2.84 7.30; O -3.45 -4.91 5.30; Si 0.39 -4.27 6.78; O 2.04 -0.59 7.79; Si -0.59 4.36 6.80; O 3.11 4.73 5.92; O 2.35 1.98 7.61; O -6.27 -0.89 5.23; O 5.89 0.80 5.82; O -0.62 3.14 7.85; Mo -0.01 -0.01 -8.49; O -2.60 -1.23 8.09; Si 1.50 -1.93 8.47; Si -1.46 1.94 8.53; O -4.07 -3.22 7.22; Mo -0.86 2.55 -8.52; Mo -2.71 -0.01 -8.52; Mo 2.73 -0.03 -8.52; Mo 0.88 -2.57 -8.54; Mo -1.79 -2.58 -8.47; Mo 6.38 1.26 -6.29; Mo -6.37 -1.29 -6.30; Mo 1.79 2.58 -8.50; Si -4.49 -4.59 6.48; O -0.52 0.84 9.21; O 4.67 3.10 7.40; O 5.12 -1.98 7.62; Si 3.68 2.37 8.46; Si -3.45 -2.53 8.53; Mo -3.62 2.57 -8.48; Mo 3.67 -2.59 -8.55; O 0.32 -1.61 9.52; Mo -7.28 1.27 -6.30; Mo 7.29 -1.30 -6.31; Si -7.24 -0.70 6.51; O -5.16 2.49 8.06; Mo 4.57 2.53 -8.50; Mo -4.57 -2.57 -8.54; O 2.72 -2.61 9.29; Mo 0.87 5.16 -8.60; Mo 5.44 0.02 -8.50; O -6.81 0.56 7.42; O 4.26 1.02 9.12; O -2.37 -3.48 9.23; Mo -5.49 0.01 -8.54; Si -0.07 -0.26 10.30; O -2.40 2.57 9.69; O 1.60 4.90 9.16; O 7.36 -0.67 7.53; Mo -3.63 -5.17 -8.53; Si -6.06 1.29 8.64; Mo 3.66 5.13 -8.59; O -5.02 0.33 9.41; Si 6.39 -1.51 8.51; Mo 1.70 -1.35 -10.60; O 3.47 3.36 9.70; Mo 0.96 1.21 -10.73; O -4.65 -2.20 9.55; Mo -1.77 1.29 -10.66; Mo -0.98 -1.28 -10.81; Mo -6.39 2.57 -8.54; O 1.17 0.35 11.11; Mo 3.53 1.25 -10.59; Mo -3.62 -1.22 -10.57; Mo 0.02 -3.96 -10.71; O -1.22 -0.68 11.39; Si 3.04 -3.71 10.43; O -1.67 -5.90 9.73; Si 2.36 4.25 10.43; O 6.05 -0.60 9.78; Si 4.93 0.35 10.42; Mo -2.71 3.77 -10.57; Mo -0.05 3.96 -10.88; Mo 2.70 3.68 -10.64; Si -2.22 -4.54 10.42; Mo -2.68 -3.76 -10.65; Mo -4.56 1.36 -10.59; Si -5.01 -0.89 10.44; Mo 4.61 -1.26 -10.91; O 1.53 3.26 11.43; O 3.99 -0.58 11.39; O -3.87 -0.71 11.59; O -1.15 -3.96 11.57; O 1.87 -3.71 11.60; O 4.43 -3.43 11.25; Mo 5.28 3.76 -10.85; Mo 6.53 1.30 -10.75; O -3.55 -4.74 11.31; O 5.62 1.42 11.44; Mo 7.19 -1.14 -10.64; O 3.00 5.34 11.47; O -6.39 -0.95 11.30; Mo -7.29 1.12 -10.88"}, "run_times": ["relaxations with the learned potential PET-MAD, which propose the guest's sites, 3 runs (128 to 203 atoms): 167 to 1,472 s each on 16 vCPUs (AMD EPYC).", "r²SCAN relaxation (128 atoms): 162 s on 8 vCPUs (AMD EPYC).", "r²SCAN relaxation, 10 runs (128 to 204 atoms): 554 to 2,777 s each on 16 vCPUs (AMD EPYC, Intel Xeon).", "r²SCAN single point, with a search for lower electronic states, in the DFT code, 2 runs (128 to 203 atoms): 38 to 187 s each on one H200.", "r²SCAN single point, with a search for lower electronic states, in the DFT code, 10 runs (128 to 204 atoms): 41 to 221 s each on one H100.", "PBEsol stresses of the perfect crystal, for its lattice, in the DFT code (1 atoms): 5 s on 16 vCPUs (AMD EPYC).", "PBEsol single point, with a search for lower electronic states, in the DFT code, 5 runs (128 to 204 atoms): 31 to 116 s each on one H100.", "PBEsol single point, with a search for lower electronic states, in the DFT code (128 atoms): 36 s on one H200.", "RPBE stresses of the perfect crystal, for its lattice, in the DFT code (1 atoms): 4 s on 16 vCPUs (AMD EPYC).", "RPBE single point, with a search for lower electronic states, in the DFT code, 3 runs (128 to 204 atoms): 21 to 119 s each on one H100.", "RPBE single point, with a search for lower electronic states, in the DFT code, 3 runs (128 to 203 atoms): 29 to 124 s each on one H200.", "r²SCAN relaxation, 2 runs (203 atoms): 14 to 48 s each on one H200.", "r²SCAN relaxation, 4 runs (203 to 204 atoms): 16 to 60 s each on one H100."]}